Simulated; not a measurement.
{"formula": "Ta2PdSe4S2", "space_group": "C2/m", "property": "electric field gradients and quadrupole couplings", "method": {"name": "r²SCAN+rVV10", "program": "our DFT code", "known_error": "In our tests on 74 crystals, 83 quadrupole couplings of various elements lay typically 10% from the measured ones, and within 25% four times in five, though small ones can be far off."}, "notes": ["The gradients are for atoms at rest. Vzz is the tensor's principal value of largest size. A coupling is the size of eQVzz/h, for the isotope's tabulated quadrupole moment Q (Stone, IAEA, INDC(NDS)-0833, 2021). A site's number counts its element's sites in the structure's order.", "Spin–orbit coupling is left out, which can move the gradients at and beside Ta. In our tests it moved some heavy elements' by next to nothing, and Bi's in Bi₂Se₃ by over half."], "caution": "Some of these results are doubtful; see the notes after them.", "structure": {"cell": {"a": 12.493, "b": 3.362, "c": 10.347, "beta": 116.74}, "sites": [["Pd", "2a", 0, 0, 0], ["Ta", "4i", 0.3139, 0, 0.7001], ["Se", "4i", 0.0098, 0, 0.2428], ["Se", "4i", 0.2194, 0, 0.1288], ["S", "4i", 0.3328, 0, 0.4599]], "relaxed_in": "r²SCAN+rVV10", "starting_structure": "a calculated one from the Open Quantum Materials Database"}, "values": {"sites": {"Pd": {"Vzz_1e21_V_per_m2": null}, "Ta": {"Vzz_1e21_V_per_m2": -12.2, "asymmetry": 0.9, "isotope": "181Ta", "quadrupole_coupling_size_MHz": 934, "highest_NQR_line_MHz": 183}, "Se1": {"Vzz_1e21_V_per_m2": 13.4, "asymmetry": 0.74}, "Se2": {"Vzz_1e21_V_per_m2": 11.8, "asymmetry": 0.11}, "S": {"Vzz_1e21_V_per_m2": -1.82, "asymmetry": 0.84, "Vzz_axis": "at 73° to its shortest bond (to Ta)", "isotope": "33S", "quadrupole_coupling_size_MHz": 3.06, "highest_NQR_line_MHz": 1.7}}}, "ground_state": {"method": "r²SCAN+rVV10", "program": "our DFT code", "energy_above_hull_meV_per_atom": 0, "magnetic_order": "none"}, "repeats": [{"of": "a calculation of field gradients", "report": ["Where the record gives no value, any figure that this repeat has for it isn't a value either.", "Electric field gradients at S, by VASP in r²SCAN+rVV10, for the crystal at rest. Vzz is the tensor's principal value of largest size, in 10²¹ V/m², and η its asymmetry. C_Q is the size of eQVzz/h, for ³³S, which has spin 3/2 and Q = −69.4 mb. Every atom is held where it was in our DFT code's calculation of the field gradients.", "S: Vzz = −1.65 at 73° to its shortest bond (to Ta) and η = 0.86, so ³³S has C_Q = 2.77 MHz and its NQR line at 1.54 MHz.", "Vzz at other sites: Pd −0.59 (with η = 0.82, so of unsure sign), Ta −11.6 (with η = 0.86, so of unsure sign), Se1 +13.0, Se2 +11.5. Vzz at Pd is unsure, since it's what is left of large parts that cancel, on which our codes have disagreed.", "Spin–orbit coupling is left out, which can move the gradients at and beside Ta.", "In our tests in r²SCAN, gradients of over 10²¹ V/m² differed between the two codes by 2.5% in the median, and by 14% or more at one site in ten.", "The number of sites follows from the structure, which the repeat holds, so it isn't checked."]}], "notes_on_the_results": {"notes": ["In 10²¹ V/m², Vzz comes out as −2.8 (asymmetry 0.29) at Pd. That isn't given as a value, since it's what is left of large parts that cancel, on which our codes have disagreed.", "By Löwdin's projections, S's p orbital along the axis of Vzz holds 1.55 electrons, and the two across it 1.47 each on average. These counts move charge from anions to cations, so they compare only between sites with like neighbours, and to about 0.03 electron. In our tests an imbalance of under 0.2 electron followed the gradient poorly.", "At Ta, Se1 and Se2, a coarser mesh of k-points may change the gradient by up to a quarter, or by 0.04 × 10²¹ V/m² where it is small.", "Where the asymmetry is near 1, Vzz's sign and axis say little."]}, "run_times": {"this_property": ["Our DFT code, r²SCAN+rVV10 single point with electric field gradients, 2 runs (9 atoms): 29 s (1,080 k-points) and 38 s (2,100 k-points) on 16 vCPUs (AMD EPYC).", "Our DFT code, r²SCAN+rVV10 single point (9 atoms, 432 k-points): 17 s on 16 vCPUs (AMD EPYC).", "Together these used 22 vCPU-minutes."]}}